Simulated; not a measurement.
{"formula": "Mg3PtIn", "space_group": "C2/m", "property": "electric field gradients and quadrupole couplings", "method": {"name": "r²SCAN", "program": "dft", "known_error": "These runs use's own PAW data, which differ from the ground state's."}, "notes": ["The gradients are for atoms at rest. Vzz is the tensor's principal value of largest size. A coupling is the size of eQVzz/h, for the isotope's tabulated quadrupole moment Q (Stone, IAEA, INDC(NDS)-0833, 2021). A site's number counts its element's sites in the structure's order.", "Spin–orbit coupling is left out, which can move the gradients at and beside Pt and In. In our tests it moved some heavy elements' by next to nothing, and Bi's in Bi₂Se₃ by over half.", "We haven't compared a gradient at Pt with measurement, so the known error doesn't cover it."], "caution": "Some of these results are doubtful; see the notes after them.", "structure": {"cell": {"a": 10.078, "b": 4.564, "c": 8.887, "beta": 92.44}, "sites": [["Mg", "4i", 0.0941, 0, 0.362], ["Mg", "4i", 0.1278, 0, 0.8947], ["Mg", "4i", 0.3865, 0, 0.3649], ["Pt", "4i", 0.2445, 0, 0.6184], ["In", "4i", 0.4113, 0, 0.8704]], "relaxed_in": "r²SCAN", "starting_structure": "a calculated one from the Alexandria database"}, "values": {"sites": {"Mg1": {"Vzz_1e21_V_per_m2": 1.55, "asymmetry": 0.41, "isotope": "25Mg", "quadrupole_coupling_size_MHz": 7.47, "highest_NQR_line_MHz": 2.17}, "Mg2": {"Vzz_1e21_V_per_m2": -1.25, "asymmetry": 0.69, "isotope": "25Mg", "quadrupole_coupling_size_MHz": 6.0, "highest_NQR_line_MHz": 1.67}, "Mg3": {"Vzz_1e21_V_per_m2": 2.41, "asymmetry": 0.47, "isotope": "25Mg", "quadrupole_coupling_size_MHz": 11.6, "highest_NQR_line_MHz": 3.35}, "Pt": {"Vzz_1e21_V_per_m2": 6.0, "asymmetry": 0.25, "Vzz_axis": "along a"}, "In": {"Vzz_1e21_V_per_m2": 4.99, "asymmetry": 0.82, "isotope": "115In", "quadrupole_coupling_size_MHz": 93.2, "highest_NQR_line_MHz": 14.6}}}, "ground_state": {"method": "r²SCAN", "program": "dft", "energy_above_hull_meV_per_atom": 68, "magnetic_order": "none"}, "notes_on_the_results": {"notes": ["By Löwdin's projections in the DFT code, Pt's d orbitals hold 9.46 electrons, and dxy + dx²−y² − (dxz + dyz)/2 − dz² is −0.01, with z along the axis of Vzz. These counts move charge from anions to cations, so they compare only between sites with like neighbours, and to about 0.03 electron. A positive imbalance makes Vzz more positive, but uneven p orbitals, which aren't counted, often outweigh it.", "The gradient at Pt is what is left of large parts that cancel.", "At Mg1, Mg2, Mg3 and In, a coarser mesh of k-points may change the gradient by up to a quarter, or by 0.04 × 10²¹ V/m² where it is small.", "Where the asymmetry is near 1, Vzz's sign and axis say little."]}, "run_times": {"this_property": ["r²SCAN single point with electric field gradients (10 atoms, 1,920 k-points): 34 s on 16 vCPUs (Intel Xeon).", "r²SCAN single point with electric field gradients on a coarser k-mesh as a check (10 atoms, 980 k-points): 81 s on 4 vCPUs (Intel Xeon).", "r²SCAN single point (10 atoms, 432 k-points): 16 s on 16 vCPUs (Intel Xeon).", "Together these used 19 vCPU-minutes."]}}